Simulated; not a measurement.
{"property": "capture of carriers at a defect's level", "host": "monoclinic HfO₂", "formula": "HfO2", "space_group": "P2_1/c", "defect": "Cd on a site of Hf", "symbol": "Cd_Hf", "level": "(0/-1)", "series": ["Capture at the levels of Cd_Hf in monoclinic HfO₂", "Capture at the (0/-1) level of Cd_Hf in monoclinic HfO₂, alone and with a neighbouring defect", "Capture at the (0/-1) level of defects on a site of Hf in monoclinic HfO₂", "Capture at the (0/-1) level of Cd on a cation's site, in several hosts"], "method": "Every value is calculated by DFT, and not measured, in our plane-wave PAW DFT code. Each is under its method's name: the screened hybrid HSE06; DD-r²SCAN, which is r²SCAN with a share of 1/ε∞ = 0.22 of unscreened exact exchange; the middle-range hybrid HISS; or plain r²SCAN, whose gap is too narrow. The cell has 144 sites, on r²SCAN's lattice, with one mean-value k-point and smooth cutoffs centred on 510 eV (HSE06 and HISS) and 540 eV (DD-r²SCAN and r²SCAN). Each charge's start came from a search of many sites, shapes and spins in r²SCAN and HSE06. HSE06 relaxed those starts. To find two states that a downhill path joins, one charge's structure is then given the other charge and relaxed. Each method relaxed both states at those spins, and followed each along the line through the minima, with closed shells kept unpolarised. Lower electronic states were searched for at both minima's structures, and not at the other points. The points take a looser SCF tolerance than the default, which moved a test's energy by under 0.2 meV. Where the carrier leaves its orbital on the defect, the difference of the two curves is extended as a straight line. Levels have Kumagai and Oba's correction (Phys. Rev. B 89, 195205), and count from that method's own band edges. The ions beyond the cell are added, as a second vibration that a point charge displaces, to the relaxation energies, Huang–Rhys factors, light, barriers and cross-sections. Cross-sections follow Alkauskas, Yan and Van de Walle (Phys. Rev. B 90, 075202), on each method's anharmonic curves. All take HSE06's electron–phonon coupling with the bands within 26 meV of the edge, uncorrected for the cell's charge, and a point charge's Sommerfeld factor at HSE06's harmonic mean mass. That analysis is by our own code. There is no spin–orbit coupling, dispersion term, vibrational entropy or narrowing of the gap by vibrations.", "lab_check": {"result": "This kind missed most of the marks that were set before it was compared with measurements. Only its levels passed. The figures are HSE06's, mostly for Si, Ge and GaN, and no gate oxide or silicon nitride was checked.", "levels": "Passed in HSE06 and DD-r²SCAN, and missed in the other two. 55 of 57 were found, and missed by 0.13 eV on average (10% of the gap), and by up to 0.67. DD-r²SCAN's missed by 0.13, HISS's by 0.18 and r²SCAN's by 0.28. Differences within a host missed by 0.14 eV, which is 90% of their mean size, though those over 0.2 eV had the right sign in 93% of pairs. The only three in oxides (Ga₂O₃ and ZnO) were all about 0.4 eV too shallow (34 to 71% of their depth). HSE06's gaps of GaN and AlN are 8% too narrow, and the other hybrids' 5 to 16% too wide. Oxides' gaps may be further off.", "relaxation_energies": "Missed. 20 were too large by 0.17 eV on average (53% of the measured mean), as an offset and not a factor, and the other hybrids' were larger still. In GaN about 0.07 eV of that comes from how the measured ones are defined. Changes within a host were good to 28%, and those over 0.1 eV had the right sign in 96% of pairs. Ten phonon energies were 37% too low, largely as they leave out the ions beyond the cell.", "light": "Missed. All 16 energies were too low, by 0.45 eV on average (17%; DD-r²SCAN's missed by 12% and HISS's by 11%) and by up to 1.3 in ZnO, though changes over 0.2 eV within a host all had the right sign. Ten widths in GaN were within 11% on average, but their order was unreliable.", "cross_sections": "Missed badly. 30 of 44 got a value. The 16 that release under three times their relaxation energy were off by a median factor of 10, and by up to 10⁵. The other 14 were off by a median factor of about 6,000, and by up to 10¹⁰ or more, nearly all too low, as were all 7 at attractive centres.", "barriers": "Missed. The cross-sections' own had a value for only 11, which missed by 0.02 eV on average, or as much as their size. Of the 16 classical barriers on the curves, 8 were under 0.1 eV, and the rest were 0.12 to 2.3 eV. So a high barrier or a small cross-section here doesn't show that the real capture is slow."}, "known_error": "A random sample, of 69 levels of 25 defects, was repeated in HSE06 in a cell about twice as large, at one k-point. In gaps over 2 eV the levels moved by 0.3% of the gap on average, the relaxation energies by 1.5% of their mean and the barriers by 5% of theirs. In narrower gaps those were 1.3%, 7% and 27%, the last mostly in a few cases. Cross-sections typically moved under twofold, but at worst by over 10⁵ (in Ge). By the later, fuller set of those repeats, about one in nine distances between the minima, and one in seven Huang–Rhys factors, moved by 10% or more. Searching 26 crossings in all coordinates changed their barriers by about 20% of their mean, and lowered 5 by over 0.1 eV. In a small cell, VASP's HSE06 repeated 172 sums of the two relaxation energies to 0.3% of their mean in the wider gaps, and to 0.5% in the narrower. In one more it ended in another electronic state, and was 55% higher. A barrier that rests on an extended curve is rough. Searching 47 defects again, with three times the random moves, found a state that was over 0.1 eV lower at 5 of their 154 stable charges (3%), all in oxides.", "definitions": "Q is the mass-weighted distance along the straight line from the higher charge's minimum (x = 0) to the lower's (x = 1). A charge's relaxation energy is its energy at the other's structure above its own minimum. Its phonon energy is from the cell's curvature along Q about that minimum, and its Huang–Rhys factor counts the phonons in its relaxation. A barrier on the curves is the least classical energy at which the two states meet, with the carrier at its band's edge. Tunnelling or a crossing off the line can make a real activation energy far lower, and a repulsive centre's field adds to it. Marcus's is (released − λ)²/4λ, for the mean relaxation energy λ, where the two are within twofold. A capture is inverted if it releases more than the final charge's relaxation energy. Light's energies are vertical ones, between the level and that band's edge. They're given where they lie in the gap and both charges keep the carrier on the defect, and don't show that it glows. A width is at half height, for a Gaussian. It takes one vibration along the line for all those in the cell, and so is narrower than they would give wherever soft and stiff ones both take part. A cross-section is for direct capture by many phonons alone, into one final structure, and is the coefficient over √(3kT/m), with the density-of-states mass. It leaves out capture through excited or hydrogen-like states, other vibrations, Auger capture and light, so a real one can be far larger. The carrier is taken to be in its band, though many oxides trap holes by themselves. A host's atom between the sites, with an empty site beside it, has sometimes just swung aside by about 1 Å, with its bonds whole. A small v is a vacancy.", "notes_with_values_in_HSE06_unless_they_name_another_method": ["In this host HSE06 traps a hole with no defect, about 0.11 eV from its band's edge. So a defect binds one only by as much as its level is deeper than that.", "Some of these results are doubtful; see the notes after them."], "band_gap_eV": {"HSE06": 5.72, "DD-r²SCAN": 6.58, "HISS": 6.58, "r²SCAN": 4.59}, "level_above_valence_band_eV": {"HSE06": 1.52, "DD-r²SCAN": 1.72, "HISS": 2.03, "r²SCAN": 0.42}, "distance_between_the_minima_u½Å": {"HSE06": 4.32, "DD-r²SCAN": 4.54, "HISS": 4.63, "r²SCAN": 4.87}, "longest_move_of_an_atom_Å": {"HSE06": 0.65, "DD-r²SCAN": 0.68, "HISS": 0.68, "r²SCAN": 0.74}, "part_of_each_relaxation_energy_from_ions_beyond_the_cell_eV": 0.28, "states": [{"charge": 0, "net_spin_μB": 0, "structure_in_HSE06": "One Cd lies on a 7-fold site of Hf, with 6 O at 2.14 to 2.41 Å. Of the host's other atoms, these have drawn together: O–O from 2.79 to 1.45 Å.", "relaxation_is_a_rough_one_from_an_extended_curve_in": "r²SCAN", "relaxation_energy_eV": {"HSE06": 2.29, "DD-r²SCAN": 2.44, "HISS": 3.15, "r²SCAN": 1.56}, "phonon_energy_meV": {"HSE06": 78, "DD-r²SCAN": 77, "HISS": 84, "r²SCAN": 68}, "Huang_Rhys_factor": {"HSE06": 29.0, "DD-r²SCAN": 31.0, "HISS": 38.0, "r²SCAN": 22.0}}, {"charge": -1, "net_spin_μB": 1, "structure_in_HSE06": "One Cd lies on a 7-fold site of Hf, with 7 O at 2.15 to 2.45 Å.", "relaxation_is_a_rough_one_from_an_extended_curve_in": "HSE06, DD-r²SCAN and HISS", "relaxation_energy_eV": {"HSE06": 4.28, "DD-r²SCAN": 4.44, "HISS": 4.76, "r²SCAN": 4.02}, "phonon_energy_meV": {"HSE06": 27, "DD-r²SCAN": 28, "HISS": 29, "r²SCAN": 23}, "Huang_Rhys_factor": {"HSE06": 150.0, "DD-r²SCAN": 150.0, "HISS": 160.0, "r²SCAN": 160.0}}], "electron_capture": {"reaction": "Cd_Hf(0) + e⁻ → Cd_Hf(-1)", "centre": "neutral", "energy_released_eV": {"HSE06": 4.2, "DD-r²SCAN": 4.86, "HISS": 4.54, "r²SCAN": 4.17}, "barrier_rests_on_an_extended_curve_in": "HSE06, DD-r²SCAN and HISS", "barrier_on_the_curves_eV": {"HSE06": 0.0, "DD-r²SCAN": "0.0 to 0.2, by where the extension begins", "HISS": 0.0, "r²SCAN": 0.0}, "Marcus's_barrier_eV": {"HSE06": 0.06, "DD-r²SCAN": 0.15, "HISS": 0.02}, "emitted_light_eV": {"r²SCAN": 0.15}, "no_cross_section": "No usable electron–phonon coupling was obtained."}, "hole_capture": {"reaction": "Cd_Hf(-1) + h⁺ → Cd_Hf(0)", "centre": "attractive", "energy_released_eV": {"HSE06": 1.52, "DD-r²SCAN": 1.72, "HISS": 2.03, "r²SCAN": 0.42}, "barrier_rests_on_an_extended_curve_in": "r²SCAN", "Marcus's_barrier_eV": {"HSE06": 0.24, "DD-r²SCAN": 0.22, "HISS": 0.23}, "absorbed_light_that_frees_the_carrier_eV": {"r²SCAN": 4.44}, "no_cross_section": "No usable electron–phonon coupling was obtained."}, "agreement_between_methods": {"the_level_lies": {"in the gap's lower half": "HSE06, DD-r²SCAN, HISS and r²SCAN"}, "the_lower_barrier_on_the_curves_is": {"the electron's": "HSE06, HISS and r²SCAN"}, "the_electron's_capture_is": {"not inverted": "HSE06 and HISS", "inverted": "DD-r²SCAN and r²SCAN"}, "the_hole's_capture_is": {"not inverted": "HSE06, DD-r²SCAN, HISS and r²SCAN"}, "range_of_λ_among_the_hybrids_as_percent_of_its_mean": 19}, "atoms_in_HSE06": {"orbital_that_takes_the_carrier": "By Löwdin's projections at x = 0.5 and one k-point, which can make like atoms differ, it has 45% on O7 (mostly p) and 36% on O8 (mostly p), and 7% on the half of the atoms that is furthest from the defect.", "bonds_and_near_distances_that_change_most_Å_from_0_to_-1": ["O8–O7 1.450 → 2.389", "O7–Cd1 3.060 → 2.454", "O7–Hf2 2.967 → 3.492", "O8–Hf2 2.230 → 2.069", "Hf1–O7 2.290 → 2.130", "Hf3–O8 2.216 → 2.075"], "columns": "atom | place at x = 0, in Å from the defect's middle | move to x = 1, in Å | moments at x = 0 and 1, in μB | Bader charges likewise", "nearest_atoms": ["Cd1 | 0.00 0.00 0.00 | 0.01 0.01 0.04 | 0.00 0.03 | 1.37 1.39", "O1 | 1.83 -0.98 0.51 | 0.02 -0.03 -0.06 | 0.00 0.04 | -1.31 -1.30", "O2 | 1.14 1.74 -0.61 | 0.01 -0.01 -0.03 | 0.00 0.01 | -1.32 -1.32", "O3 | -0.74 -1.47 -1.45 | 0.01 0.01 0.01 | 0.00 0.01 | -1.37 -1.37", "O4 | -1.56 1.29 1.16 | -0.06 0.00 -0.01 | 0.00 0.03 | -1.39 -1.37", "O5 | -1.17 -1.55 1.32 | -0.01 -0.01 0.00 | 0.00 0.00 | -1.37 -1.37", "O6 | -1.24 1.22 -1.67 | 0.00 0.00 0.00 | 0.00 0.00 | -1.38 -1.39", "O7 | 0.65 0.71 2.91 | 0.10 0.02 -0.64 | 0.00 0.66 | -0.72 -0.91", "Hf1 | 2.56 -0.40 2.31 | -0.01 0.00 -0.05 | 0.00 0.01 | 2.76 2.76", "O8 | 0.56 1.26 4.24 | -0.21 0.27 0.24 | 0.00 0.18 | -0.77 -1.27", "Hf2 | -0.94 0.01 5.31 | 0.06 0.08 -0.02 | 0.00 0.00 | 2.77 2.77", "Hf3 | 2.13 2.71 4.82 | -0.09 -0.03 0.01 | 0.00 0.00 | 2.75 2.77", "O9 | -0.05 0.89 7.00 | -0.06 -0.10 0.14 | 0.00 0.01 | -1.37 -1.36"]}, "curves_in_HSE06": {"columns": "x | Q in u½Å | the cell's energy in eV above its own minimum, of Cd_Hf(0) | of Cd_Hf(-1). Brackets mark a point that the curve leaves out, as one charge's electrons are changing their state there or before it, and a dash one that wasn't obtained.", "points": ["-0.34 | -1.49 | 2.661 | –", "-0.27 | -1.17 | 1.448 | –", "-0.19 | -0.83 | 0.630 | –", "-0.13 | -0.57 | 0.262 | (4.640)", "0.00 | 0.00 | 0.000 | (3.907)", "0.17 | 0.72 | 0.261 | 2.392", "0.33 | 1.44 | 0.799 | 1.250", "0.50 | 2.16 | 1.351 | 0.574", "0.67 | 2.88 | 1.745 | 0.213", "0.83 | 3.60 | 1.940 | 0.047", "1.00 | 4.32 | 2.006 | 0.000", "1.28 | 5.54 | (2.073) | 0.114", "1.65 | 7.11 | (2.485) | 0.670", "1.89 | 8.18 | – | 1.468", "2.12 | 9.16 | – | 2.660"]}, "host_crystal": {"primitive_cell_Å": ["5.1136 0.0000 -0.0068", "0.0000 5.1816 0.0000", "-0.8647 0.0000 5.2237"], "supercell_matrix": [[-1, 2, -1], [1, 2, 1], [2, -1, -1]], "nearest_image_Å": 12.4, "means_over_directions_in_r²SCAN": {"optical_permittivity": 4.55, "static_permittivity": 17.6, "mean_longitudinal_optical_phonon_meV": 83}, "masses_of_one_band_and_valley_in_HSE06": {"electron": {"density_of_states": 1.6, "harmonic_mean": 1.3}, "hole": {"density_of_states": 3.1, "harmonic_mean": 2.7}}}, "notes_on_the_results": {"notes_with_values_in_HSE06_unless_they_name_another_method": ["At the other charge's structure Cd_Hf(0) has a lower electronic state than the one whose values are given: by 0.67 eV in HSE06 (net spin 2 μB), 0.93 eV in DD-r²SCAN (net spin 2 μB) and 1.16 eV in HISS (net spin 2 μB).", "Cd_Hf(-1) is never the lowest charge (a negative U), by at least 0.21 eV: 0 and -2 are equal at 1.31 eV from the valence band's edge.", "In HSE06, DD-r²SCAN, HISS and r²SCAN an atom moves by over 0.6 Å, so one straight vibration describes the change only roughly."]}, "run_times": ["HSE06 relaxation and search for lower electronic states in our DFT code, 3 runs (144 atoms): 26 to 40 s each on one H200.", "HSE06 in our DFT code: both charges' relaxations, the points of both curves, and the searches for lower electronic states (144 atoms): 281 s on one H200.", "HSE06 relaxation of the perfect supercell, and band edges in the primitive cell, in our DFT code (144 atoms): 19 s on one H200.", "HSE06 electron–phonon couplings with the band edges in our DFT code (144 atoms): 61 s on one H200.", "DD-r²SCAN in our DFT code: both charges' relaxations, the points of both curves, and the searches for lower electronic states (144 atoms): 386 s on one H200.", "DD-r²SCAN relaxation of the perfect supercell, and band edges in the primitive cell, in our DFT code (144 atoms): 17 s on one H200.", "HISS in our DFT code: both charges' relaxations, the points of both curves, and the searches for lower electronic states (144 atoms): 385 s on one H200.", "HISS relaxation of the perfect supercell, and band edges in the primitive cell, in our DFT code (144 atoms): 49 s on one H200.", "r²SCAN in our DFT code: both charges' relaxations, the points of both curves, and the searches for lower electronic states (144 atoms): 1,833 s on 32 vCPUs (Intel Xeon).", "r²SCAN relaxation of the perfect supercell, and band edges in the primitive cell, in our DFT code (144 atoms): 20 s on 32 vCPUs (AMD EPYC)."]}